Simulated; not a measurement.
{"formula": "Sr2Ni3PtSb4", "space_group": "P-4m2", "property": "plasma frequency and Fermi velocity", "method": {"name": "r²SCAN", "program": "The DFT code and BoltzTraP2 26.3.1", "known_error": "In our tests on 28 metals, its plasma frequencies missed the measured ones by 13% in the median and were mostly too high, most of all in the magnets Fe and FeSn, at 1.7 and 2.6 times the measured."}, "notes": ["BoltzTraP2 interpolated the bands from 1560 irreducible k-points. The sums over the Fermi surface are at 300 K, without spin–orbit coupling. The plasma frequency is Drude's, unscreened. All electrons are taken to have one mean free path λ, which isn't calculated. Correlations that make electrons heavier are left out."], "structure": {"cell": {"a": 4.549, "c": 10.277}, "sites": [["Sr", "2g", 0, 0.5, 0.244], ["Ni", "1a", 0, 0, 0], ["Ni", "2g", 0, 0.5, 0.6183], ["Pt", "1b", 0.5, 0.5, 0], ["Sb", "1c", 0.5, 0.5, 0.5], ["Sb", "1d", 0, 0, 0.5], ["Sb", "2g", 0, 0.5, 0.8665]], "relaxed_in": "r²SCAN", "starting_structure": "a calculated one from the Alexandria database"}, "values": {"plasma_frequency_eV": 3.9, "rms_fermi_velocity_1e5_m_per_s": 4.66, "resistivity_times_mean_free_path_1e-16_ohm_m2": 16.6, "lowest_plasma_frequency_eV": 2.94, "highest_plasma_frequency_eV": 4.3, "resistivity_times_mean_free_path_along_best_axis_1e-16_ohm_m2": 13.8, "resistivity_times_mean_free_path_along_worst_axis_1e-16_ohm_m2": 27.5}, "ground_state": {"method": "r²SCAN", "program": "dft", "energy_above_hull_meV_per_atom": 27, "magnetic_order": "none"}, "notes_on_the_results": {"notes": ["The plasma frequency is 4.30 eV in the ab plane and 2.94 along c, with a root mean square of 3.90. On their own k-mesh, these sums have 0.57 states per eV and atom at the Fermi level.", "The resistivity times λ is 13.8 × 10⁻¹⁶ Ω m² in the ab plane and 27.5 along c, with a harmonic mean of 16.6."]}, "run_times": {"this_property": ["r²SCAN single point with band energies (10 atoms, 216 k-points, bands at 50 k-points): 31 s on 4 vCPUs (AMD EPYC).", "r²SCAN single point with band energies, 9 runs (10 atoms, 216 k-points): from 13 s (bands at 105 k-points) to 40 s (bands at 780 k-points) on 16 vCPUs (AMD EPYC), summing to 4.9 min.", "BoltzTraP2, band interpolation and Boltzmann transport, 5 runs (10 atoms, 6 bands): from 4 s (50 irreducible k-points) to 16 s (1,560 irreducible k-points) on 4 vCPUs, summing to 35 s.", "Together these used 83 vCPU-minutes."]}}